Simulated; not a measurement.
{"formula": "Mn8Co2C", "space_group": "Pmmm", "property": "electric field gradients and quadrupole couplings", "method": {"name": "r²SCAN", "program": "dft", "known_error": "In our tests on 74 crystals, none a known magnet or with a U, 83 quadrupole couplings lay typically 10% from the measured ones, but small ones can be far off, and in four salts with nearly degenerate d orbitals Fe's Mössbauer splittings were mostly 1.6 to 3 times too large."}, "notes": ["The gradients are for atoms at rest. Vzz is the tensor's principal value of largest size. A coupling is the size of eQVzz/h, for the isotope's tabulated quadrupole moment Q (Stone, IAEA, INDC(NDS)-0833, 2021). A site's number counts its element's sites in the structure's order.", "The gradients are those of the magnetic state, whose order, uneven filling of the orbitals or slight distortion can give a site a gradient or an asymmetry that the structure's symmetry forbids. Where it makes a site's atoms differ, the largest is given. An NQR line leaves out the hyperfine field of that order, which would split it.", "The remaining notes are on the crystal's structure and ground state.", "r²SCAN puts the magnetic metals Cr, Fe and Co too low in energy beside many of their compounds, so one that has been made can seem unstable, most of all where that element is among its competing phases.", "r²SCAN can give a metal moments that are too large, or that the real one lacks, and can choose the wrong order.", "r²SCAN's large moments on Mn made several metals' volumes over 5% too large in our tests."], "caution": "Some of these results are doubtful; see the notes after them.", "values": {"sites": {"Mn1": {"Vzz_1e21_V_per_m2": -2.54, "asymmetry": 0.76, "isotope": "55Mn", "quadrupole_coupling_size_MHz": 20.3, "highest_NQR_line_MHz": 5.58}, "Mn2": {"Vzz_1e21_V_per_m2": -0.86, "asymmetry": 0.93, "isotope": "55Mn", "quadrupole_coupling_size_MHz": 6.87, "highest_NQR_line_MHz": 1.84}, "Mn3": {"Vzz_1e21_V_per_m2": 4.28, "asymmetry": 0.27, "isotope": "55Mn", "quadrupole_coupling_size_MHz": 34.2, "highest_NQR_line_MHz": 10.1}, "Mn4": {"Vzz_1e21_V_per_m2": -2.85, "asymmetry": 0.46, "isotope": "55Mn", "quadrupole_coupling_size_MHz": 22.7, "highest_NQR_line_MHz": 6.56}, "Mn5": {"Vzz_1e21_V_per_m2": 1.99, "asymmetry": 0.86, "isotope": "55Mn", "quadrupole_coupling_size_MHz": 15.9, "highest_NQR_line_MHz": 4.3}, "Co": {"Vzz_1e21_V_per_m2": -1.49, "asymmetry": 0.25, "Vzz_axis": "along a", "isotope": "59Co", "quadrupole_coupling_size_MHz": 15.1, "highest_NQR_line_MHz": 3.22}, "C": {"Vzz_1e21_V_per_m2": 2.23, "asymmetry": 0.43}}}, "structure": {"cell": {"a": 3.072, "b": 4.082, "c": 10.707}, "sites": [["Mn", "1a", 0, 0, 0], ["Mn", "1f", 0.5, 0.5, 0], ["Mn", "2q", 0, 0, 0.3777], ["Mn", "2r", 0, 0.5, 0.1914], ["Mn", "2t", 0.5, 0.5, 0.3818], ["Co", "2s", 0.5, 0, 0.1897], ["C", "1d", 0.5, 0, 0.5]], "relaxed_in": "r²SCAN", "starting_structure": "a calculated one from the Alexandria database"}, "ground_state": {"method": "r²SCAN", "program": "dft", "energy_above_hull_meV_per_atom": 158, "magnetic_order": "antiferromagnetic"}, "notes_on_the_results": {"notes": ["By Löwdin's projections, Co's d orbitals hold 7.84 electrons, and dxy + dx²−y² − (dxz + dyz)/2 − dz² is +0.01, with z along the axis of Vzz. These counts move charge from anions to cations, so they compare only between sites with like neighbours, and to about 0.03 electron. A positive imbalance makes Vzz more positive, but uneven p orbitals, which aren't counted, often outweigh it.", "At Mn1, Mn2, Mn3, Mn4, Mn5 and C, a coarser mesh of k-points may change the gradient by up to a quarter, or by 0.04 × 10²¹ V/m² where it is small.", "Where the asymmetry is near 1, Vzz's sign and axis say little.", "The remaining notes are on the crystal's structure and ground state.", "The crystal's relaxation began in space group P4/mmm with 11 atoms in the primitive cell, and didn't keep that symmetry."]}, "run_times": {"this_property": ["r²SCAN single point with electric field gradients, 2 runs (22 atoms, spin-polarised): 2.3 min (364 k-points) and 5.0 min (660 k-points) on 16 vCPUs (Intel Xeon).", "r²SCAN single point (22 atoms, 392 k-points, spin-polarised): 2.9 min on 16 vCPUs (Intel Xeon).", "Together these used 2.7 vCPU-hours."]}}